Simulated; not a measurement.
{"kind": "the pinning of a ferroelectric domain wall by a point defect", "material": "AlN", "phase": "wurtzite (P6₃mc), whose non-polar parent has flat hexagonal layers. That phase is assumed, and needn't be the stable one, nor switch in practice", "condition": "on its own relaxed lattice", "wall": "180° wall on (10-10), the zigzag inversion boundary IDB*", "defect": "C in place of N, with a charge of −1", "site": "at (0.667, 0.333, 0) of the non-polar parent's cell", "method": "Plane-wave PAW DFT at 0 K, with no applied field and no zero-point energy, in our DFT code, whose builds are named with the runs below. The main method is r²SCAN+rVV10, on whose forces the structures were relaxed. The periodic cell has 216 sites and two walls, and is 24 Å long. Its vectors are held at the clean cell's, midway through a step. The defect repeats every 9.3 Å along the wall, one to 93 Å², and every energy is for that area. A uniform background balances its charge, with no correction. Its images make a charged sheet, whose field can attract a wall that is more polarisable than a domain. One wall was put at 4 places, 2.7 Å apart. At each, the defect began on its own site, wherever the switching had carried that, and its diffusion wasn't searched. Deep in a domain the defect lies 7.2 Å or more from either wall. Each time DFT relaxed it, the learned potential PET-MAD then relaxed 11 shaken copies, and DFT tried the lowest other forms that it found, and those from the wall's other places, if any. A wall's stated distance leaves out any slide or lean of under a fifth of a step. At its lowest place, the host's moves and any empty site count from a clean cell whose wall lies only about there, which can shift them by 0.1 Å or more. A climbing elastic band joins each place to the next. It began on the clean wall's path, and on another too where PET-MAD found a lower one from other orders of the moving rows. The wall was held flat, so that all the rows of atoms in one plane reverse together, and PET-MAD proposed the band's steps. A wall that moves row by row meets lower barriers. The values in r²SCAN, PBEsol, LDA and HSE06 are single points on the main method's structures, stretched to each one's own lattice, which tend to agree better than separate relaxations would. Our DFT code's energies are on a shifted 2×2×1 k-mesh, at a cutoff of 540 eV (510 in HSE06). Its search for lower electronic states was on for each of those points, which were closed shells, without spin.", "numerical_checks": "For 55 cases in AlN, GaN and ZnO, a cell of 1.5 or 2 times the area, with longer columns, changed 54 bindings by 0.012 eV on average (7% of their mean size, and 0.15 eV at most, though some under 0.04 eV rose by half or more), and one by 0.22 eV, or 46% (GaN's N vacancy with a charge of +3, which took another form in the wider cell). But the barrier through the defect, less the clean wall's, fell in 46 of the 47 that have one, on average by about 100% of its mean size, and in nine enough to change its sign. For three defects in PbTiO₃, at 2.25 times the area, those two changes were 27% and 87%. For six at HfO₂'s Pbca wall, at twice the area, they were 7% and 104%, and for a charged vacancy the second changed sign. At another of HfO₂'s (010) walls three bindings fell by 8 to 38%, most for a charged vacancy that had held the wall partway through a step. So barriers, and such bindings, hold only for the cell that is named. Other walls of fluorites, and the niobates, hadn't been compared so. In 16 cases VASP's bindings on the same structures differed by 4% on average. Three times as many shaken copies changed none of 15 defects in AlN, HfO₂ and PbTiO₃ by over 1 meV, but shakes can miss a lower form altogether. Only fluorites can have had such starts, and the method says if they did. ", "series": ["The 180° wall on (10-10), the zigzag inversion boundary IDB*, in AlN, on its own relaxed lattice, with a defect at (0.667, 0.333, 0) of the non-polar parent's cell, in a supercell of 216 sites, changing the defect", "The 180° wall on (10-10), the zigzag inversion boundary IDB*, in AlN, with C in place of N, with a charge of −1, at (0.667, 0.333, 0) of the non-polar parent's cell, changing the biaxial strain", "The 180° wall on (10-10), the zigzag inversion boundary IDB*, in AlN, with C in place of N, with a charge of −1, at (0.667, 0.333, 0) of the non-polar parent's cell, changing the cell's width"], "lab_check": "No measured barrier or binding energy was found, nor any directly measured wall energy, so those are unchecked. The main method met five of six marks on walls' structure and gap, which were set beforehand. At GaN's (10-10) wall one domain's Ga layers lie 7.5 pm along c from the other's N layers, against a measured 8 ± 1 (7% less), and the wall expands by 4.7 pm, against 0 ± 4, which is the miss (1.7% of the planes' spacing; Labat et al., doi:10.1021/acsnano.5b03857). That plane is lower than (11-20), as is seen. The gap there is unchanged within 0.4%, where luminescence suggests a fall of 0.55% (arXiv:1607.04036). That met its mark only barely, so small changes of a gap shouldn't be trusted. In GaN with 31% Sc, the steps between facing columns are 2% larger for the metals, and 15% smaller for N, than those imaged in a film that its authors modelled at that share (arXiv:2312.08645).", "frame": "The wall lies in the xy plane, with the domain A above it and B below, and a step moves it upwards, so that B grows. From the non-polar parent, A's cations are shifted against its anions towards +x, and B's towards −x, and at a 90° wall both towards +z as well. A row is a line of atoms along x.", "meanings": "The binding energy is how far the lowest of the wall's places lies below the defect deep in the domain that it prefers. It's about zero or negative for a defect that repels the wall. The highest climb is the largest rise from any place to a later one as the wall passes, where steps beyond those calculated are taken to have the clean barrier.", "binding_energy_eV": {"r²SCAN+rVV10": 0.034, "r²SCAN": 0.035, "PBEsol": 0.026, "LDA": 0.029, "HSE06": 0.031}, "energy_deep_in_B_less_that_deep_in_A_eV": {"r²SCAN+rVV10": 0.0, "r²SCAN": 0.0, "PBEsol": 0.0, "LDA": 0.0, "HSE06": 0.0}, "clean_wall's_barrier_eV": {"r²SCAN+rVV10": 3.109, "r²SCAN": 3.11, "PBEsol": 2.868, "LDA": 2.976, "HSE06": 3.071}, "barrier_of_the_step_through_the_defect_upwards_and_downwards_eV": {"r²SCAN+rVV10": [3.026, 2.927], "r²SCAN": [3.029, 2.925], "PBEsol": [2.786, 2.7], "LDA": [2.887, 2.801], "HSE06": [2.988, 2.887]}, "highest_climb_to_pass_the_defect_upwards_and_downwards_eV": {"r²SCAN+rVV10": [3.169, 3.193], "r²SCAN": [3.172, 3.194], "PBEsol": [2.926, 2.945], "LDA": [3.035, 3.055], "HSE06": [3.131, 3.152]}, "agreement": "The methods agree on the sign of the defect's binding energy to the wall, and span 26% of the largest value. The methods agree on the sign of the barrier of the step through the defect, as the mean of its two directions, less the clean wall's, and span 6% of the largest value. The methods agree on the sign of the highest climb to pass the defect, in the harder direction, less the clean wall's barrier, and span 8% of the largest value.", "as_the_wall_passes": {"states": ["defect deep in A", "wall 4.5 Å below the defect", "top of band 1", "wall 1.8 Å below the defect", "top of band 2", "wall 0.9 Å above the defect", "top of band 3", "wall 3.6 Å above the defect", "defect deep in B"], "energies_eV": {"r²SCAN+rVV10": [0.0, -0.01, 3.159, -0.034, 2.992, 0.065, 3.135, 0.038, 0.0], "r²SCAN": [0.0, -0.01, 3.159, -0.035, 2.994, 0.069, 3.137, 0.038, 0.0], "PBEsol": [0.0, -0.008, 2.918, -0.027, 2.759, 0.059, 2.893, 0.035, 0.0], "LDA": [0.0, -0.008, 3.026, -0.029, 2.859, 0.058, 3.0, 0.036, 0.0], "HSE06": [0.0, -0.009, 3.121, -0.031, 2.957, 0.07, 3.1, 0.036, 0.0]}}, "in_r²SCAN+rVV10": {"clean_wall_energy_mJ_per_m2": 257, "single_domain": {"lattice_Å": {"a": 3.104, "c": 4.973}, "change_of_polarisation_as_the_wall_passes_by_Berry_phases_µC_per_cm2": 269.7}, "deep_in_A": {"C in place of N": {"distances_to_the_nearest_counter_ions_Å": [1.88, 1.88, 1.88, 1.91, 2.98], "Bader_charge": -3.09}, "furthest_move_of_a_host_atom": "Al, by 0.08 Å"}, "deep_in_B": {"C in place of N": {"distances_to_the_nearest_counter_ions_Å": [1.88, 1.88, 1.88, 1.91, 2.98], "Bader_charge": -3.09}, "furthest_move_of_a_host_atom": "Al, by 0.08 Å"}, "at_the_lowest_of_the_wall's_places": {"C in place of N": {"distances_to_the_nearest_counter_ions_Å": [1.87, 1.87, 1.89, 1.9, 3.0], "Bader_charge": -3.1}, "furthest_move_of_a_host_atom": "Al, by 0.07 Å"}}, "from_the_last_filled_level_to_the_first_empty_one_on_the_k-mesh_deep_in_A_deep_in_B_and_at_the_lowest_place_eV": {"about": "The charged sheet bends the bands across this cell, which can narrow these by 1 eV or more, and in a squat cell its images can widen them. So they're neither the crystal's gap nor a lone defect's level.", "r²SCAN+rVV10": [4.27, 4.27, 4.26], "HSE06": [4.97, 4.97, 4.96], "with_the_walls_and_no_defect": {"r²SCAN+rVV10": 5.5, "HSE06": 6.26}}, "structure_in_r²SCAN+rVV10": {"about": "The atoms within 3.9 Å of the defect at the lowest of the wall's places, in Å from it.", "atoms": ["C 0.000 0.000 0.000", "Al 0.576 1.554 -0.871", "Al 0.575 -1.554 -0.871", "Al 0.577 0.000 1.796", "Al -1.898 0.000 -0.008", "Al 2.998 0.000 -0.006", "N 2.494 0.000 1.829", "N -2.545 -1.563 -0.865", "N 2.524 1.577 -0.901", "N -2.546 1.563 -0.865", "N 2.524 -1.578 -0.901", "N -2.541 0.000 1.812", "N -0.021 3.125 -0.008", "N -0.021 -3.125 -0.008", "N -0.016 1.563 2.726", "N -0.016 -1.563 2.726", "N 0.488 1.571 -2.778", "N 0.488 -1.572 -2.778", "Al -0.109 0.000 -3.582", "Al 0.566 -3.092 1.787", "Al 0.566 3.093 1.787", "Al -1.907 -3.093 -0.013", "Al -1.907 3.093 -0.013", "Al -1.911 -1.541 2.680", "Al -1.911 1.542 2.680"]}, "run_times": ["r²SCAN+rVV10 relaxation of the unit cell in our DFT code, with starts or steps proposed by the learned potential PET-MAD, and its Berry phases (4 atoms): 26 s on 8 vCPUs (AMD EPYC).", "r²SCAN+rVV10 relaxations and elastic bands of a clean wall in our DFT code, with starts or steps proposed by the learned potential PET-MAD (36 atoms): 259 s on 8 vCPUs (AMD EPYC).", "r²SCAN+rVV10 single points in our DFT code, with a search for lower electronic states, 3 runs (36 to 216 atoms): 39 to 672 s each on 8 vCPUs (AMD EPYC).", "r²SCAN+rVV10 relaxations and elastic bands of the clean wall in the defect's cell, in our DFT code, with starts or steps proposed by the learned potential PET-MAD (216 atoms): 1,138 s on 16 vCPUs (AMD EPYC).", "r²SCAN+rVV10 relaxations of the defect with the wall at one place, in our DFT code, with starts or steps proposed by the learned potential PET-MAD, 6 runs (216 atoms): 111 to 129 s each on 8 vCPUs (AMD EPYC).", "r²SCAN+rVV10 relaxations in our DFT code, where the defect's forms at the wall's places differed, from each other's: 4 s on 8 vCPUs (AMD EPYC).", "r²SCAN+rVV10 elastic bands of one step of the wall, in our DFT code, with starts or steps proposed by the learned potential PET-MAD, 3 runs (216 atoms): 930 to 1,231 s each on 8 vCPUs (AMD EPYC).", "r²SCAN relaxation of the unit cell in our DFT code, with starts or steps proposed by the learned potential PET-MAD, and its Berry phases (4 atoms): 22 s on 8 vCPUs (AMD EPYC).", "r²SCAN single points in our DFT code, with a search for lower electronic states, 2 runs (216 atoms): 166 to 310 s each on 8 vCPUs (AMD EPYC).", "PBEsol relaxation of the unit cell in our DFT code, with starts or steps proposed by the learned potential PET-MAD, and its Berry phases (4 atoms): 20 s on 8 vCPUs (AMD EPYC).", "PBEsol single points in our DFT code, with a search for lower electronic states, 2 runs (216 atoms): 149 to 213 s each on 8 vCPUs (AMD EPYC).", "LDA relaxation of the unit cell in our DFT code, with starts or steps proposed by the learned potential PET-MAD, and its Berry phases (4 atoms): 17 s on 8 vCPUs (AMD EPYC).", "LDA single points in our DFT code, with a search for lower electronic states, 2 runs (216 atoms): 111 to 212 s each on 8 vCPUs (AMD EPYC).", "HSE06 relaxation of the unit cell in our DFT code, with starts or steps proposed by the learned potential PET-MAD (4 atoms): 19 s on 8 vCPUs (AMD EPYC).", "HSE06 single points in our DFT code, with a search for lower electronic states, 2 runs (216 atoms): 57 to 96 s each on one H200."]}